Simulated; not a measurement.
{"material": "amorphous Ta₀.₈La₀.₂O₂.₃ on InAs", "family": "amorphous insulators on silicon, germanium and other cubic channels", "design": {"channel": "InAs", "host": "Ta", "guest": "La", "share": 0.2, "nitrogen": 0}, "what": "one periodic stack of amorphous Ta₀.₈La₀.₂O₂.₃ and InAs(001), with two interfaces", "formula": "In48La9Ta35As40O113", "method": "A stack is periodic, with two abrupt interfaces on InAs(001), and has no native oxide, interlayer, hydrogen or fixed charge. Both of the channel's faces end in In. The insulator has just enough extra anions to take the electrons of the faces' cut bonds. The insulator was melted and quenched between the faces by the learned potential PET-MAD, with every mass set to 25 u, under restraints that keep the channel whole, its back bonds free of anions, the anions apart and the film unpolarised. Then r²SCAN relaxed it for up to about eight steps at one k-point, with the channel's inner planes held, and lined up the two sides by the potentials at their atoms. The insulator's edges are medians over 6 cells of the glass alone, which PET-MAD quenched and r²SCAN relaxed. They are from PBE0 with 1/ε∞ of exact exchange, in one snapshot of PET-MAD's zero-point and 300 K vibrations. The channel's edges are HSE06's at r²SCAN's lattice, with the valence edge raised as spin–orbit coupling raises r²SCAN's. The code is our DFT code, but for the channel's lattice and spin–orbit shift and the glass's ε∞, which are VASP's.", "check_against_measurements": {"summary": "This method failed its check, against internal photoemission from one group on 12 channels and photoemission from seven groups on silicon. Between channels, a change in the insulator's conduction edge over the channel's valence edge was 0.68 eV off (root mean square), where 0.5 was allowed and predicting no change gives 0.70. A change of insulator was 0.69 eV off for electrons, against 0.64, and 0.87 for holes, against 0.92. Without silica, both were about twice as far off as predicting no change. Against internal photoemission, the conduction edges of insulators other than silica lay 0.5 eV too low on silicon, on average, and 0.5 eV too high on germanium. Barriers for holes were 0.7 eV too high on average, and Al₂O₃'s and HfO₂'s on silicon 0.9 to 2.3 eV too high. Nine of the alloy channels weren't compared, SiGe among them. The channel's gap, which the barrier for electrons subtracts, is unchecked, as are the density, the permittivity and the bonds.", "properties": {}}, "caveats": ["The potential feels no long-range field, and it sets where the ions near the interface end up, and so the interface's dipole. Melting eight pairs again in r²SCAN moved their mean barriers by up to 0.7 eV, and the standard errors leave that out.", "A stack has a gap if r²SCAN gives it over 0.3 eV at its one k-point. The others are averaged in, and the mean is unsound if they are the majority.", "By our own rule, a cell is partly crystallised if its cations' strongest Bragg peak is over half a perfect crystal's. Glassy ones have 0.15 to 0.4 of it, and some lie between.", "The hybrid's gaps of these glasses can miss those of real films by about 2 eV either way. Silica's is 9.9 eV against a measured 8.9 (Afanas'ev and Stesmans, 2000)."], "this_stack": {"electron_barrier_ev": 2.603, "hole_barrier_ev": 2.851, "r2scan_gap_at_one_k_point_ev": 1.24}, "mean_of_all_stacks": {"electron_barrier_ev": 2.862, "hole_barrier_ev": 2.591, "percent_with_a_gap": 100.0}, "partly_crystallised": false, "strongest_bragg_peak_of_the_cations": 0.206, "mean_atom_of_the_channel_faces": {"bonds_to_insulator_anions": 2.562, "bonds_to_insulator_cations": 0.125, "bonds_along_the_face": 0.0, "share_with_under_four_bonds": 0.0}, "largest_force_left_ev_angstrom": 0.112, "quench_ps": 13.8, "structure_from_learned_potential": {"lattice_angstrom": [[12.219, 0.0, 0.0], [0.0, 12.219, 0.0], [0.0, 0.0, 33.259]], "sites_fractional": [["In", 0.0153, 0.0109, 0.4497], ["In", 0.2277, 0.2148, 0.4595], ["In", 0.0002, 0.496, 0.4586], ["In", 0.2663, 0.7655, 0.4658], ["In", 0.4838, 0.998, 0.4459], ["In", 0.7532, 0.2762, 0.4635], ["In", 0.4704, 0.4582, 0.471], ["In", 0.7504, 0.781, 0.4642], ["As", 0.1297, 0.373, 0.4136], ["As", 0.3686, 0.1382, 0.4075], ["As", 0.1382, 0.8713, 0.4115], ["As", 0.3734, 0.6154, 0.4198], ["As", 0.6219, 0.3876, 0.4162], ["As", 0.8674, 0.1347, 0.4159], ["As", 0.6281, 0.8773, 0.4093], ["As", 0.8735, 0.6364, 0.4173], ["In", 0.9993, 0.2537, 0.3678], ["In", 0.2504, 0.0001, 0.3648], ["In", 0.0022, 0.7507, 0.3681], ["In", 0.2521, 0.5027, 0.3683], ["In", 0.5085, 0.2599, 0.3666], ["In", 0.7547, 0.0057, 0.3665], ["In", 0.4941, 0.7395, 0.3692], ["In", 0.7542, 0.5064, 0.3687], ["As", 0.125, 0.125, 0.3215], ["As", 0.375, 0.375, 0.3215], ["As", 0.125, 0.625, 0.3215], ["As", 0.375, 0.875, 0.3215], ["As", 0.625, 0.125, 0.3215], ["As", 0.875, 0.375, 0.3215], ["As", 0.625, 0.625, 0.3215], ["As", 0.875, 0.875, 0.3215], ["In", 0.0, 0.0, 0.2755], ["In", 0.25, 0.25, 0.2755], ["In", 0.0, 0.5, 0.2755], ["In", 0.25, 0.75, 0.2755], ["In", 0.5, 0.0, 0.2755], ["In", 0.75, 0.25, 0.2755], ["In", 0.5, 0.5, 0.2755], ["In", 0.75, 0.75, 0.2755], ["As", 0.125, 0.375, 0.2296], ["As", 0.375, 0.125, 0.2296], ["As", 0.125, 0.875, 0.2296], ["As", 0.375, 0.625, 0.2296], ["As", 0.625, 0.375, 0.2296], ["As", 0.875, 0.125, 0.2296], ["As", 0.625, 0.875, 0.2296], ["As", 0.875, 0.625, 0.2296], ["In", 0.0, 0.25, 0.1837], ["In", 0.25, 0.0, 0.1837], ["In", 0.0, 0.75, 0.1837], ["In", 0.25, 0.5, 0.1837], ["In", 0.5, 0.25, 0.1837], ["In", 0.75, 0.0, 0.1837], ["In", 0.5, 0.75, 0.1837], ["In", 0.75, 0.5, 0.1837], ["As", 0.125, 0.125, 0.1378], ["As", 0.375, 0.375, 0.1378], ["As", 0.125, 0.625, 0.1378], ["As", 0.375, 0.875, 0.1378], ["As", 0.625, 0.125, 0.1378], ["As", 0.875, 0.375, 0.1378], ["As", 0.625, 0.625, 0.1378], ["As", 0.875, 0.875, 0.1378], ["In", 0.9966, 0.0025, 0.0905], ["In", 0.2555, 0.2464, 0.0905], ["In", 0.0014, 0.4981, 0.0901], ["In", 0.2465, 0.753, 0.0928], ["In", 0.5032, 0.9982, 0.0934], ["In", 0.757, 0.2424, 0.0925], ["In", 0.5001, 0.4981, 0.0927], ["In", 0.7635, 0.7391, 0.0906], ["As", 0.1197, 0.3622, 0.0435], ["As", 0.388, 0.1219, 0.044], ["As", 0.1241, 0.8716, 0.0435], ["As", 0.3614, 0.6163, 0.0486], ["As", 0.6287, 0.3715, 0.0502], ["As", 0.8638, 0.1125, 0.0453], ["As", 0.6231, 0.861, 0.0509], ["As", 0.8883, 0.6217, 0.0373], ["In", 0.9933, 0.2339, 0.9976], ["In", 0.2662, 0.983, 0.002], ["In", 0.03, 0.7394, 0.9886], ["In", 0.2254, 0.5085, 0.0019], ["In", 0.5304, 0.2378, 0.9985], ["In", 0.7113, 0.9855, 0.997], ["In", 0.5085, 0.7215, 0.0092], ["In", 0.7583, 0.4762, 1.0], ["La", 0.1668, 0.158, 0.5539], ["O", 0.5254, 0.647, 0.7402], ["Ta", 0.5288, 0.3781, 0.6187], ["Ta", 0.3188, 0.1658, 0.748], ["O", 0.4001, 0.8015, 0.7985], ["La", 0.4573, 0.6395, 0.8355], ["O", 0.5187, 0.2432, 0.5814], ["O", 0.3521, 0.713, 0.5183], ["O", 0.8547, 0.6827, 0.5128], ["Ta", 0.7562, 0.7668, 0.6637], ["Ta", 0.5324, 0.7778, 0.7122], ["Ta", 0.5191, 0.3363, 0.8087], ["Ta", 0.0769, 0.8404, 0.8802], ["O", 0.8418, 0.923, 0.9655], ["La", 0.0111, 0.0551, 0.8103], ["O", 0.311, 0.5966, 0.8736], ["O", 0.5919, 0.7708, 0.6597], ["O", 0.6284, 0.3885, 0.8527], ["O", 0.2325, 0.9192, 0.8009], ["O", 0.7806, 0.4712, 0.6793], ["O", 0.3502, 0.295, 0.7168], ["O", 0.1359, 0.4414, 0.8848], ["O", 0.6733, 0.1484, 0.9786], ["O", 0.0067, 0.5128, 0.7769], ["Ta", 0.9421, 0.1985, 0.6155], ["La", 0.6436, 0.0091, 0.7892], ["O", 0.7174, 0.0654, 0.7267], ["O", 0.8599, 0.341, 0.6099], ["La", 0.4759, 0.8613, 0.5368], ["O", 0.5253, 0.5021, 0.9115], ["O", 0.8413, 0.1527, 0.8274], ["O", 0.2249, 0.6906, 0.7626], ["O", 0.9804, 0.2532, 0.5592], ["O", 0.8418, 0.3152, 0.8912], ["O", 0.942, 0.7635, 0.7594], ["O", 0.0009, 0.9942, 0.8834], ["O", 0.1039, 0.9692, 0.656], ["O", 0.3923, 0.2557, 0.7917], ["O", 0.5326, 0.4236, 0.6753], ["La", 0.2331, 0.3227, 0.8298], ["O", 0.0775, 0.6582, 0.7056], ["Ta", 0.817, 0.4872, 0.6271], ["O", 0.8484, 0.9538, 0.7962], ["O", 0.4286, 0.4658, 0.5955], ["O", 0.6164, 0.595, 0.9905], ["O", 0.8524, 0.1216, 0.9304], ["O", 0.1985, 0.5368, 0.6448], ["Ta", 0.3926, 0.5932, 0.5507], ["O", 0.502, 0.4829, 0.7978], ["Ta", 0.518, 0.267, 0.7048], ["Ta", 0.3558, 0.9173, 0.8411], ["Ta", 0.5457, 0.3544, 0.9018], ["O", 0.3481, 0.9908, 0.6494], ["Ta", 0.4283, 0.1079, 0.6196], ["O", 0.6223, 0.6621, 0.8731], ["O", 0.7679, 0.6549, 0.6227], ["O", 0.7314, 0.7002, 0.7118], ["O", 0.5557, 0.0678, 0.4983], ["O", 0.3828, 0.8118, 0.7114], ["O", 0.4023, 0.0097, 0.8953], ["O", 0.7633, 0.2828, 0.5276], ["O", 0.998, 0.9732, 0.7377], ["O", 0.9419, 0.4947, 0.8657], ["O", 0.0401, 0.0722, 0.9749], ["O", 0.1177, 0.1024, 0.485], ["Ta", 0.8844, 0.3689, 0.5396], ["La", 0.6462, 0.5146, 0.7282], ["Ta", 0.1868, 0.4421, 0.5401], ["O", 0.242, 0.5743, 0.5667], ["Ta", 0.708, 0.793, 0.8784], ["O", 0.2883, 0.4875, 0.9454], ["O", 0.5776, 0.3403, 0.7505], ["O", 0.2474, 0.1849, 0.8774], ["O", 0.7547, 0.5148, 0.9368], ["O", 0.9157, 0.8027, 0.6734], ["Ta", 0.2869, 0.8294, 0.7586], ["O", 0.1095, 0.7641, 0.623], ["O", 0.33, 0.475, 0.5111], ["O", 0.2201, 0.1451, 0.6968], ["O", 0.2571, 0.1047, 0.958], ["Ta", 0.9697, 0.7793, 0.5151], ["O", 0.6178, 0.9077, 0.8895], ["Ta", 0.476, 0.8813, 0.9297], ["O", 0.1325, 0.6196, 0.9637], ["O", 0.9703, 0.8414, 0.5664], ["O", 0.1876, 0.9488, 0.5715], ["O", 0.8396, 0.3229, 0.9781], ["O", 0.4466, 0.2464, 0.9349], ["O", 0.8667, 0.8, 0.8687], ["Ta", 0.6396, 0.6096, 0.9336], ["Ta", 0.7557, 0.2373, 0.942], ["O", 0.4933, 0.6917, 0.5766], ["O", 0.9129, 0.8852, 0.4799], ["O", 0.0534, 0.2428, 0.6459], ["O", 0.002, 0.0604, 0.594], ["O", 0.103, 0.7312, 0.4958], ["O", 0.1847, 0.3565, 0.5852], ["Ta", 0.9526, 0.9995, 0.9396], ["O", 0.0376, 0.4757, 0.5238], ["O", 0.5289, 0.546, 0.5202], ["Ta", 0.8675, 0.8089, 0.8094], ["La", 0.2276, 0.3361, 0.6575], ["O", 0.8855, 0.3849, 0.481], ["O", 0.8051, 0.383, 0.806], ["O", 0.6257, 0.3409, 0.9528], ["Ta", 0.1479, 0.5478, 0.7535], ["O", 0.8263, 0.4989, 0.5616], ["Ta", 0.01, 0.8368, 0.7175], ["O", 0.1088, 0.6908, 0.8872], ["O", 0.1952, 0.1763, 0.7815], ["O", 0.1869, 0.3133, 0.5077], ["Ta", 0.0744, 0.9144, 0.6024], ["Ta", 0.7028, 0.0721, 0.6728], ["O", 0.2887, 0.168, 0.609], ["Ta", 0.4835, 0.1799, 0.527], ["O", 0.7419, 0.9234, 0.6581], ["O", 0.5914, 0.8862, 0.7419], ["O", 0.2125, 0.9019, 0.876], ["O", 0.5113, 0.3003, 0.4954], ["O", 0.6432, 0.7855, 0.5133], ["O", 0.5637, 0.9597, 0.9636], ["O", 0.3126, 0.0016, 0.7377], ["O", 0.5135, 0.7337, 0.9451], ["O", 0.4315, 0.3295, 0.8611], ["O", 0.6596, 0.4521, 0.6069], ["Ta", 0.0005, 0.3504, 0.8905], ["Ta", 0.087, 0.629, 0.6501], ["O", 0.4252, 0.8111, 0.8745], ["O", 0.629, 0.2123, 0.8111], ["Ta", 0.8933, 0.5072, 0.8142], ["O", 0.4502, 0.0123, 0.8172], ["O", 0.0412, 0.2634, 0.8486], ["O", 0.339, 0.1601, 0.5143], ["O", 0.1726, 0.8585, 0.7147], ["O", 0.733, 0.7363, 0.9315], ["O", 0.3533, 0.8816, 0.9634], ["O", 0.8222, 0.6364, 0.8069], ["O", 0.3849, 0.8916, 0.4774], ["O", 0.8298, 0.133, 0.6459], ["O", 0.6468, 0.2297, 0.6778], ["Ta", 0.3408, 0.1406, 0.9156], ["La", 0.6748, 0.6312, 0.554], ["Ta", 0.7521, 0.2621, 0.8432], ["O", 0.0336, 0.851, 0.9384], ["O", 0.0245, 0.8499, 0.8251], ["O", 0.4424, 0.2556, 0.6493], ["O", 0.6606, 0.2203, 0.8921], ["O", 0.9639, 0.5474, 0.6322], ["O", 0.1666, 0.4445, 0.7157], ["O", 0.7071, 0.8167, 0.8186], ["Ta", 0.201, 0.5662, 0.9089], ["O", 0.4804, 0.1373, 0.7324], ["Ta", 0.2346, 0.9962, 0.6861], ["O", 0.0374, 0.2934, 0.939], ["O", 0.2294, 0.4877, 0.7939], ["O", 0.4567, 0.0417, 0.5702], ["O", 0.5597, 0.0575, 0.6482]]}, "structure_after_r2scan": {"lattice_angstrom": [[12.219, 0.0, 0.0], [0.0, 12.219, 0.0], [0.0, 0.0, 33.259]], "sites_fractional": [["In", 0.0111, 0.0099, 0.4497], ["In", 0.2242, 0.2135, 0.46], ["In", 0.9955, 0.496, 0.4584], ["In", 0.2603, 0.7649, 0.4656], ["In", 0.4803, 0.997, 0.447], ["In", 0.7512, 0.2756, 0.4622], ["In", 0.4633, 0.4556, 0.472], ["In", 0.7433, 0.7844, 0.4657], ["As", 0.1283, 0.3737, 0.4143], ["As", 0.3674, 0.1381, 0.4082], ["As", 0.1348, 0.8714, 0.4115], ["As", 0.3707, 0.6142, 0.4206], ["As", 0.6182, 0.3889, 0.4168], ["As", 0.8652, 0.1343, 0.4156], ["As", 0.6243, 0.8772, 0.4097], ["As", 0.8686, 0.6373, 0.4181], ["In", 0.9992, 0.2535, 0.3681], ["In", 0.2501, 0.0, 0.3653], ["In", 0.9997, 0.7488, 0.3684], ["In", 0.2514, 0.5021, 0.3685], ["In", 0.5081, 0.2593, 0.367], ["In", 0.7529, 0.0039, 0.3666], ["In", 0.4917, 0.7377, 0.3697], ["In", 0.753, 0.5052, 0.369], ["As", 0.125, 0.125, 0.3215], ["As", 0.375, 0.375, 0.3215], ["As", 0.125, 0.625, 0.3215], ["As", 0.375, 0.875, 0.3215], ["As", 0.625, 0.125, 0.3215], ["As", 0.875, 0.375, 0.3215], ["As", 0.625, 0.625, 0.3215], ["As", 0.875, 0.875, 0.3215], ["In", 0.0, 0.0, 0.2755], ["In", 0.25, 0.25, 0.2755], ["In", 0.0, 0.5, 0.2755], ["In", 0.25, 0.75, 0.2755], ["In", 0.5, 0.0, 0.2755], ["In", 0.75, 0.25, 0.2755], ["In", 0.5, 0.5, 0.2755], ["In", 0.75, 0.75, 0.2755], ["As", 0.125, 0.375, 0.2296], ["As", 0.375, 0.125, 0.2296], ["As", 0.125, 0.875, 0.2296], ["As", 0.375, 0.625, 0.2296], ["As", 0.625, 0.375, 0.2296], ["As", 0.875, 0.125, 0.2296], ["As", 0.625, 0.875, 0.2296], ["As", 0.875, 0.625, 0.2296], ["In", 0.0, 0.25, 0.1837], ["In", 0.25, 0.0, 0.1837], ["In", 0.0, 0.75, 0.1837], ["In", 0.25, 0.5, 0.1837], ["In", 0.5, 0.25, 0.1837], ["In", 0.75, 0.0, 0.1837], ["In", 0.5, 0.75, 0.1837], ["In", 0.75, 0.5, 0.1837], ["As", 0.125, 0.125, 0.1378], ["As", 0.375, 0.375, 0.1378], ["As", 0.125, 0.625, 0.1378], ["As", 0.375, 0.875, 0.1378], ["As", 0.625, 0.125, 0.1378], ["As", 0.875, 0.375, 0.1378], ["As", 0.625, 0.625, 0.1378], ["As", 0.875, 0.875, 0.1378], ["In", 0.9959, 0.0022, 0.0897], ["In", 0.2572, 0.2451, 0.0904], ["In", 0.0009, 0.499, 0.0899], ["In", 0.2453, 0.7556, 0.0923], ["In", 0.4994, 0.0001, 0.0921], ["In", 0.7564, 0.243, 0.0916], ["In", 0.5012, 0.4961, 0.0925], ["In", 0.7636, 0.7403, 0.0905], ["As", 0.1228, 0.3651, 0.0441], ["As", 0.3799, 0.1191, 0.0426], ["As", 0.1272, 0.8777, 0.0431], ["As", 0.3636, 0.6186, 0.0496], ["As", 0.6255, 0.3685, 0.0486], ["As", 0.8651, 0.1142, 0.0434], ["As", 0.6295, 0.869, 0.0506], ["As", 0.8883, 0.6244, 0.0379], ["In", 0.9968, 0.2405, 0.9974], ["In", 0.2412, 0.006, 0.9935], ["In", 0.0326, 0.7434, 0.9904], ["In", 0.2282, 0.5125, 0.0027], ["In", 0.5275, 0.2297, 0.9986], ["In", 0.7065, 0.9911, 0.9927], ["In", 0.5119, 0.7269, 0.0122], ["In", 0.7561, 0.4806, 0.0009], ["La", 0.1616, 0.1554, 0.5539], ["O", 0.5465, 0.6214, 0.7536], ["Ta", 0.5227, 0.38, 0.6203], ["Ta", 0.3112, 0.1538, 0.7497], ["O", 0.3874, 0.7788, 0.8041], ["La", 0.4656, 0.63, 0.8414], ["O", 0.5088, 0.2437, 0.5839], ["O", 0.3405, 0.7134, 0.5195], ["O", 0.8434, 0.6867, 0.5131], ["Ta", 0.7446, 0.7664, 0.6638], ["Ta", 0.5461, 0.7521, 0.7225], ["Ta", 0.4967, 0.3249, 0.8119], ["Ta", 0.0759, 0.8418, 0.882], ["O", 0.8431, 0.9379, 0.962], ["La", 0.0159, 0.0704, 0.8112], ["O", 0.3073, 0.61, 0.876], ["O", 0.5824, 0.7677, 0.6669], ["O", 0.6071, 0.3984, 0.8492], ["O", 0.2369, 0.9133, 0.801], ["O", 0.7861, 0.4659, 0.6762], ["O", 0.3384, 0.2882, 0.7209], ["O", 0.1395, 0.4423, 0.8858], ["O", 0.6778, 0.1569, 0.9752], ["O", 0.9583, 0.5293, 0.7618], ["Ta", 0.9352, 0.1978, 0.6149], ["La", 0.6443, 0.0126, 0.7901], ["O", 0.7147, 0.0464, 0.7246], ["O", 0.8579, 0.3435, 0.6068], ["La", 0.4661, 0.8618, 0.5381], ["O", 0.5281, 0.5104, 0.911], ["O", 0.8432, 0.18, 0.8235], ["O", 0.2081, 0.6783, 0.7636], ["O", 0.9748, 0.2474, 0.5586], ["O", 0.8418, 0.3271, 0.8894], ["O", 0.9399, 0.7779, 0.7607], ["O", 0.0102, 0.0039, 0.8854], ["O", 0.0937, 0.9534, 0.6585], ["O", 0.3812, 0.2276, 0.797], ["O", 0.5352, 0.4218, 0.6772], ["La", 0.2259, 0.3317, 0.8261], ["O", 0.0634, 0.6602, 0.702], ["Ta", 0.8137, 0.4895, 0.6234], ["O", 0.854, 0.9694, 0.7977], ["O", 0.4225, 0.4694, 0.5983], ["O", 0.6138, 0.5984, 0.9919], ["O", 0.8706, 0.1374, 0.9329], ["O", 0.1943, 0.5307, 0.6468], ["Ta", 0.3824, 0.5937, 0.5514], ["O", 0.4086, 0.448, 0.8153], ["Ta", 0.5064, 0.2694, 0.7077], ["Ta", 0.3582, 0.9086, 0.8418], ["Ta", 0.5504, 0.3583, 0.9052], ["O", 0.3402, 0.9885, 0.6497], ["Ta", 0.4186, 0.1101, 0.6209], ["O", 0.6301, 0.6786, 0.8768], ["O", 0.759, 0.6571, 0.6225], ["O", 0.7231, 0.6918, 0.7125], ["O", 0.5503, 0.0668, 0.5], ["O", 0.3932, 0.7825, 0.7211], ["O", 0.4021, 0.0179, 0.8928], ["O", 0.7609, 0.2807, 0.5262], ["O", 0.0047, 0.9803, 0.7367], ["O", 0.9509, 0.4924, 0.8597], ["O", 0.0627, 0.0733, 0.9765], ["O", 0.1153, 0.0987, 0.4852], ["Ta", 0.881, 0.3671, 0.539], ["La", 0.6693, 0.4975, 0.7288], ["Ta", 0.1786, 0.4387, 0.5411], ["O", 0.232, 0.5716, 0.568], ["Ta", 0.7145, 0.8112, 0.8846], ["O", 0.2886, 0.4929, 0.946], ["O", 0.5492, 0.3545, 0.756], ["O", 0.2434, 0.1944, 0.8749], ["O", 0.7596, 0.5298, 0.9382], ["O", 0.8984, 0.8095, 0.6763], ["Ta", 0.2822, 0.8114, 0.7606], ["O", 0.1089, 0.7612, 0.6212], ["O", 0.3225, 0.4727, 0.5129], ["O", 0.2115, 0.1375, 0.6981], ["O", 0.2808, 0.1308, 0.9534], ["Ta", 0.9628, 0.7788, 0.5147], ["O", 0.6239, 0.9227, 0.8979], ["Ta", 0.4668, 0.8934, 0.9321], ["O", 0.1323, 0.6226, 0.9655], ["O", 0.9678, 0.8432, 0.5658], ["O", 0.1857, 0.9509, 0.5729], ["O", 0.8436, 0.3325, 0.9795], ["O", 0.4554, 0.2634, 0.941], ["O", 0.8738, 0.8213, 0.8734], ["Ta", 0.6417, 0.62, 0.9354], ["Ta", 0.7655, 0.2495, 0.9412], ["O", 0.4839, 0.6926, 0.5769], ["O", 0.9079, 0.8874, 0.4804], ["O", 0.0404, 0.2442, 0.6478], ["O", 0.0012, 0.0595, 0.5963], ["O", 0.0932, 0.7268, 0.4947], ["O", 0.1765, 0.3533, 0.5861], ["Ta", 0.9637, 0.0096, 0.9404], ["O", 0.0288, 0.4709, 0.5249], ["O", 0.5185, 0.5464, 0.521], ["Ta", 0.8717, 0.8249, 0.8127], ["La", 0.2166, 0.3313, 0.6593], ["O", 0.8821, 0.3828, 0.48], ["O", 0.7825, 0.4093, 0.8037], ["O", 0.6408, 0.3554, 0.9522], ["Ta", 0.1144, 0.5495, 0.7509], ["O", 0.8176, 0.4986, 0.5594], ["Ta", 0.0065, 0.8439, 0.7166], ["O", 0.0986, 0.6915, 0.8894], ["O", 0.1836, 0.1692, 0.7814], ["O", 0.1791, 0.3109, 0.5082], ["Ta", 0.0708, 0.9125, 0.6023], ["Ta", 0.6945, 0.0687, 0.6717], ["O", 0.2785, 0.1697, 0.612], ["Ta", 0.4788, 0.1794, 0.5282], ["O", 0.7263, 0.9212, 0.6526], ["O", 0.5954, 0.866, 0.7509], ["O", 0.215, 0.8939, 0.877], ["O", 0.5077, 0.3013, 0.4977], ["O", 0.6334, 0.7877, 0.5141], ["O", 0.5439, 0.979, 0.9684], ["O", 0.3123, 0.9929, 0.7365], ["O", 0.5129, 0.749, 0.9493], ["O", 0.445, 0.2787, 0.869], ["O", 0.6535, 0.4527, 0.607], ["Ta", 0.0031, 0.3542, 0.8888], ["Ta", 0.0844, 0.6263, 0.6474], ["O", 0.4348, 0.8134, 0.8775], ["O", 0.6256, 0.2129, 0.8122], ["Ta", 0.8864, 0.5223, 0.8116], ["O", 0.4555, 0.9956, 0.8154], ["O", 0.0424, 0.2622, 0.8482], ["O", 0.3349, 0.1614, 0.5146], ["O", 0.1729, 0.8503, 0.7163], ["O", 0.7344, 0.7477, 0.937], ["O", 0.3359, 0.8935, 0.9602], ["O", 0.8262, 0.6577, 0.8146], ["O", 0.379, 0.8911, 0.4781], ["O", 0.8161, 0.1356, 0.6432], ["O", 0.6407, 0.2263, 0.6864], ["Ta", 0.3557, 0.1614, 0.9077], ["La", 0.6643, 0.6313, 0.553], ["Ta", 0.7456, 0.2801, 0.8403], ["O", 0.0389, 0.8589, 0.9407], ["O", 0.027, 0.8582, 0.8266], ["O", 0.4353, 0.258, 0.6524], ["O", 0.6655, 0.2356, 0.8915], ["O", 0.96, 0.5501, 0.6279], ["O", 0.155, 0.4406, 0.7181], ["O", 0.7125, 0.839, 0.8252], ["Ta", 0.1984, 0.5705, 0.91], ["O", 0.4768, 0.1377, 0.7352], ["Ta", 0.2274, 0.99, 0.6868], ["O", 0.0342, 0.3016, 0.9388], ["O", 0.1456, 0.4881, 0.7997], ["O", 0.4472, 0.044, 0.5716], ["O", 0.5497, 0.0636, 0.6496]]}, "definitions": "The barrier for holes is the channel's valence edge less the insulator's, and that for electrons is the insulator's conduction edge less the channel's. By our own rule, the glass's valence edge passes over one filled level for every 20 anions, which in oxides usually puts it 0.2 to 0.7 eV under the highest, and with nitrogen can put it further. Its conduction edge passes over up to as many empty levels that are spread over fewer than ten atoms.", "run_times": ["r²SCAN and HSE06 on the channel's crystal in our DFT code (8 atoms): 52 s on 16 vCPUs (AMD EPYC).", "melt, quench and vibrations of the glass with PET-MAD, 6 runs (99 atoms): 1,501 to 2,446 s each on 4 vCPUs (AMD EPYC).", "r²SCAN relaxation of the glass in our DFT code, 6 runs (99 atoms): 170 to 598 s each on 16 vCPUs (AMD EPYC, Intel Xeon).", "levels of the glass in our DFT code, once with HSE06 and twice with dielectric-dependent PBE0, 6 runs (99 atoms): 294 to 474 s each on 16 vCPUs (AMD EPYC, Intel Xeon).", "melt and quench of the insulator on the channel with PET-MAD, 10 runs (245 atoms): 553 to 1,244 s each on 16 vCPUs (AMD EPYC, Intel Xeon).", "r²SCAN relaxation of the stack in our DFT code, 10 runs (245 atoms): 449 to 1,393 s each on 16 vCPUs (AMD EPYC, Intel Xeon)."]}